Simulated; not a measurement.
{"material": "amorphous SiO₂/largely crystalline HfO₂ with an oxide layer of 50% B and 50% Sc, at 10.9×10¹⁴ cations/cm²", "family": "thinner and thicker dipole layers between amorphous silica and largely crystalline hafnia", "design": {"dopant": "Sc", "codopant": "B", "share": 50, "cations": 12}, "added_cations_1e14_per_cm2": {"B": 5.44, "Sc": 5.44}, "method": "Learned potentials made this structure. NEP89 quenched the two films, and PET-MAD relaxed them, and then, with every mass set to 25 u, melted the middle of the stack at 5000 K, held it at 3200 K for 4.5 ps, cooled it to 1400 K in 9 ps and then to 100 K, and relaxed it. r²SCAN at 500 eV (PAW, Γ point, dipole correction) then relaxed it for up to 12 steps, towards 0.12 eV/Å. Atoms tagged 0 stayed where the potentials put them, and those tagged 2 moved as one body. The undoped stacks' and crystalline oxides' values were calculated beforehand in the DFT code, with the same PAW files. A threshold shift is the vacuum step of a blank, which is the same stack with a layer of HfO₂, less this stack's. The blank's layer has as many cations as this one. What HSE06 adds to the blank is taken from a blank with eight. No cell was tested for whether bonds still join the silica to the hafnia.", "check_against_measurements": "At this dose the method failed its check. With La, Al and Y, mean shifts from the blank were 0.37 V off, where predicting no shift gives 0.29, though the three came out in the measured order. From the stack with no layer, which wasn't the check's zero, they were 0.20 V off. The measured values were interpolated or scaled from other doses, and the other elements and quantities are unchecked at this one. No measured shift was compared for B. Measured with Sc alone, in other stacks: −0.05 V for a whole film of its oxide, with fixed charge taken out (Adachi et al., ECS Transactions 11(4), 157, 2007).", "limits": "There is no silicon channel, gate metal or fixed charge, and the layer was put at the interface by hand. The potentials have no explicit long-range electrostatics. PET-MAD's energies favour large dipoles more than r²SCAN's do, so it probably exaggerates differences between layers. The slab's free faces can set its gap. The melt's height is fixed by an assumed volume for each oxide, which the added thickness mostly repeats.", "note": "This is one small glass. Its step scatters from glass to glass by 0.6 to 1.2 V, depending on the layer, so only the mean of many is a prediction. A state's shares are as the DFT code divides it among the atoms, and another division would give other shares.", "zero_of_the_shifts": "The blank only adds HfO₂ to HfO₂, which should shift nothing, yet its vacuum step lies 0.41 ± 0.05 V from that of the stack with no layer, for an unknown cause. So the zero of these shifts is unsure by about that much, and those from the blank were mostly more negative than the measured ones. This layer's mean shift is negative from the blank and positive from the stack with no layer, so the calculation doesn't show which way it moves a threshold.", "threshold_shift_of_all_cells_V": {"mean": -0.246, "standard_error": 0.081, "cells": 127, "mean_from_the_stack_with_no_layer": 0.161}, "r2SCAN": {"vacuum_step_hafnia_less_silica_eV": -1.009, "slab_gap_eV": 4.187, "highest_filled_state_shares": {"Si": 0.0, "O": 0.94, "Hf": 0.01, "Sc": 0.03, "B": 0.02}, "lowest_empty_state_shares": {"Si": 0.0, "O": 0.4, "Hf": 0.6, "Sc": 0.0, "B": 0.0}, "threshold_shift_V": -0.445, "largest_force_left_eV_per_angstrom": 0.082, "dopants": {"B": {"effective_coordination_number": 2.91, "oxygen_bond_angstrom": 1.371, "share_of_its_oxygens_on_Si": 0.18, "share_of_its_oxygens_on_Hf": 0.53}, "Sc": {"effective_coordination_number": 4.91, "oxygen_bond_angstrom": 2.086, "share_of_its_oxygens_on_Si": 0.24, "share_of_its_oxygens_on_Hf": 0.6}}, "Si_O_Si_bridges": 43, "oxygens_on_one_Si": 10, "O_O_bonds": 0}, "structure_from_the_learned_potentials": {"cell_angstrom": [10.5, 10.5, 30.0], "elements": "Si O Si O O O O O O Si O O Si O O O Si O O O Si O O O Si O O O O O Si O Si Si Si Si Si Si O O O O O Si Si O O O Si O O Si O Si Si O O Si O Si O O O O Si O O O O O Si O O O O Hf O O O O Hf O O Hf O Hf Hf O O O O O Hf O Hf O Hf O Hf Hf Hf O Hf O Hf O Hf O Hf O O Hf O O Hf O Hf O O O O O O Hf Hf Hf Hf O O O O Hf O O O O O O O O O Hf O O Sc B O B O O O B O B O O Sc O Sc O B O Sc Sc O Sc O O O O B O O O", "tags": "110101100111101110000000111110101111000111001001001010011001101110010001122221121222121211112112111212122211222112112211121112211222222211112212111111111111111111111111111111", "positions_angstrom": [[10.48, 9.564, 15.815], [9.348, 1.739, 12.565], [9.562, 9.841, 6.655], [10.218, 6.72, 11.71], [8.583, 8.67, 6.047], [1.332, 2.868, 9.926], [1.348, 2.115, 12.349], [3.155, 3.699, 8.211], [9.185, 4.072, 5.951], [4.513, 3.978, 10.834], [2.333, 0.474, 10.236], [2.605, 9.291, 12.902], [7.861, 7.676, 9.836], [2.905, 9.26, 7.943], [3.672, 8.742, 10.378], [5.681, 3.442, 9.875], [2.477, 9.441, 9.573], [1.441, 1.63, 7.646], [7.373, 2.01, 6.13], [2.531, 6.176, 7.66], [7.741, 3.559, 6.582], [5.068, 5.57, 7.94], [2.299, 7.861, 5.72], [6.284, 1.317, 8.402], [2.177, 1.944, 10.958], [3.601, 2.695, 11.204], [9.164, 8.584, 10.223], [5.286, 4.593, 12.156], [7.446, 0.106, 11.735], [8.574, 0.166, 7.672], [6.638, 9.26, 12.085], [7.752, 3.458, 8.237], [3.846, 8.7, 11.991], [6.875, 2.584, 9.251], [6.658, 4.107, 13.004], [7.919, 1.608, 11.869], [7.122, 0.737, 7.145], [2.515, 6.272, 6.043], [0.587, 4.054, 7.666], [5.494, 7.438, 15.125], [6.901, 2.546, 12.732], [3.71, 5.221, 10.125], [2.121, 0.061, 5.742], [1.067, 1.28, 6.077], [9.107, 5.515, 11.548], [4.037, 5.784, 5.566], [10.129, 0.573, 5.743], [1.173, 8.56, 10.038], [3.575, 5.255, 8.495], [0.416, 9.106, 7.167], [7.861, 5.14, 12.59], [7.108, 8.424, 6.746], [10.038, 4.172, 11.784], [5.492, 5.781, 6.38], [1.964, 9.177, 6.617], [6.716, 8.17, 10.867], [5.089, 9.688, 12.264], [1.657, 3.068, 8.382], [7.347, 8.009, 8.306], [10.453, 2.909, 12.78], [8.286, 6.096, 10.199], [6.373, 9.893, 6.587], [3.12, 5.006, 14.511], [0.105, 3.245, 14.366], [10.48, 8.235, 11.104], [0.985, 2.749, 5.368], [1.237, 5.369, 5.495], [7.947, 2.206, 10.378], [6.233, 7.219, 6.114], [6.572, 4.59, 6.054], [0.334, 4.105, 6.065], [0.264, 9.078, 12.476], [9.495, 6.805, 18.919], [2.406, 8.199, 22.811], [0.643, 3.266, 24.626], [4.155, 7.085, 23.098], [5.901, 5.679, 22.612], [6.196, 9.166, 19.711], [4.18, 6.878, 21.017], [7.659, 0.459, 24.563], [7.642, 7.884, 19.124], [4.151, 3.27, 24.625], [0.65, 0.457, 24.569], [4.149, 1.834, 23.1], [7.642, 1.337, 20.908], [0.655, 7.083, 23.105], [9.443, 5.427, 20.387], [7.647, 3.268, 24.622], [7.687, 4.25, 20.569], [2.605, 9.634, 18.825], [0.568, 6.831, 20.974], [0.712, 1.681, 20.928], [9.398, 4.418, 24.2], [4.054, 7.208, 12.484], [5.811, 5.175, 20.346], [2.394, 0.422, 22.615], [0.552, 8.168, 19.132], [0.907, 3.182, 16.983], [9.542, 0.361, 20.517], [2.397, 4.417, 24.2], [4.208, 8.241, 19.45], [5.899, 2.95, 22.805], [0.56, 2.83, 18.945], [4.148, 5.709, 24.566], [0.645, 1.832, 23.098], [4.161, 8.518, 24.626], [5.988, 3.676, 16.595], [0.885, 4.365, 20.23], [5.9, 4.419, 24.194], [7.655, 8.518, 24.624], [5.906, 8.202, 22.803], [7.015, 8.929, 15.394], [0.757, 9.638, 20.549], [9.398, 5.678, 22.619], [2.456, 5.641, 20.546], [9.013, 9.261, 19.494], [9.408, 9.67, 24.196], [9.409, 8.2, 22.811], [6.228, 1.233, 18.643], [9.508, 1.559, 18.937], [4.53, 8.539, 17.455], [0.66, 8.515, 24.632], [7.714, 6.817, 20.852], [5.758, 0.47, 20.514], [2.443, 0.4, 20.554], [7.65, 1.834, 23.094], [5.908, 9.667, 24.195], [4.171, 4.805, 16.656], [6.831, 5.505, 16.667], [5.902, 0.426, 22.612], [7.646, 5.711, 24.572], [7.655, 7.085, 23.099], [4.152, 0.459, 24.568], [2.396, 2.946, 22.814], [9.404, 0.425, 22.608], [2.391, 5.674, 22.616], [9.44, 4.099, 18.659], [5.402, 1.572, 16.446], [5.738, 6.7, 18.972], [0.393, 8.902, 17.265], [0.649, 5.707, 24.577], [2.406, 9.668, 24.2], [4.067, 9.67, 20.835], [9.397, 2.952, 22.806], [3.455, 8.858, 15.779], [2.443, 0.196, 17.947], [9.122, 5.773, 16.135], [1.319, 9.104, 13.352], [2.387, 7.086, 19.104], [7.864, 2.968, 16.767], [2.117, 1.359, 18.663], [3.299, 5.469, 15.758], [6.048, 3.923, 18.604], [7.963, 6.257, 16.568], [4.933, 10.155, 15.102], [2.646, 0.113, 16.643], [7.785, 2.866, 19.013], [3.113, 6.8, 16.074], [1.643, 1.952, 15.472], [3.981, 4.425, 20.318], [4.577, 0.957, 15.386], [6.953, 10.283, 16.895], [9.599, 3.857, 16.246], [5.13, 6.674, 16.964], [7.622, 7.586, 16.992], [4.677, 5.993, 13.784], [1.196, 8.985, 14.726], [7.213, 8.679, 13.442], [9.005, 9.175, 15.341], [6.118, 4.364, 14.491], [6.242, 0.794, 17.341], [0.226, 0.659, 15.698], [3.604, 1.725, 14.894], [4.133, 1.634, 20.948]]}, "structure_after_r2SCAN": {"cell_angstrom": [10.5, 10.5, 30.0], "elements": "Si O Si O O O O O O Si O O Si O O O Si O O O Si O O O Si O O O O O Si O Si Si Si Si Si Si O O O O O Si Si O O O Si O O Si O Si Si O O Si O Si O O O O Si O O O O O Si O O O O Hf O O O O Hf O O Hf O Hf Hf O O O O O Hf O Hf O Hf O Hf Hf Hf O Hf O Hf O Hf O Hf O O Hf O O Hf O Hf O O O O O O Hf Hf Hf Hf O O O O Hf O O O O O O O O O Hf O O Sc B O B O O O B O B O O Sc O Sc O B O Sc Sc O Sc O O O O B O O O", "tags": "110101100111101110000000111110101111000111001001001010011001101110010001122221121222121211112112111212122211222112112211121112211222222211112212111111111111111111111111111111", "positions_angstrom": [[10.553, 9.714, 15.683], [9.358, 1.738, 12.517], [9.562, 9.841, 6.655], [10.234, 6.692, 11.653], [8.583, 8.67, 6.047], [1.333, 2.852, 9.922], [1.354, 2.104, 12.337], [3.155, 3.699, 8.211], [9.185, 4.072, 5.951], [4.502, 3.976, 10.813], [2.332, 0.456, 10.237], [2.668, 9.239, 12.83], [7.881, 7.662, 9.811], [2.905, 9.26, 7.943], [3.716, 8.746, 10.312], [5.643, 3.443, 9.825], [2.489, 9.434, 9.559], [1.441, 1.63, 7.646], [7.373, 2.01, 6.13], [2.531, 6.176, 7.66], [7.741, 3.559, 6.582], [5.068, 5.57, 7.94], [2.299, 7.861, 5.72], [6.284, 1.317, 8.402], [2.186, 1.93, 10.947], [3.602, 2.691, 11.194], [9.186, 8.568, 10.19], [5.302, 4.577, 12.116], [7.457, 0.125, 11.609], [8.574, 0.166, 7.672], [6.672, 9.278, 12.007], [7.752, 3.458, 8.237], [3.913, 8.679, 11.916], [6.858, 2.596, 9.239], [6.672, 4.098, 12.952], [7.924, 1.618, 11.832], [7.122, 0.737, 7.145], [2.515, 6.272, 6.043], [0.587, 4.054, 7.666], [5.547, 7.527, 14.994], [6.904, 2.524, 12.733], [3.689, 5.22, 10.122], [2.121, 0.061, 5.742], [1.067, 1.28, 6.077], [9.127, 5.493, 11.471], [4.037, 5.784, 5.566], [10.129, 0.573, 5.743], [1.201, 8.524, 9.995], [3.575, 5.255, 8.495], [0.416, 9.106, 7.167], [7.883, 5.102, 12.507], [7.108, 8.424, 6.746], [10.05, 4.146, 11.662], [5.492, 5.781, 6.38], [1.964, 9.177, 6.617], [6.732, 8.156, 10.828], [5.126, 9.697, 12.198], [1.657, 3.068, 8.382], [7.347, 8.009, 8.306], [10.452, 2.922, 12.701], [8.302, 6.082, 10.138], [6.373, 9.893, 6.587], [3.129, 5.08, 14.442], [0.101, 3.353, 14.252], [10.506, 8.207, 11.059], [0.985, 2.749, 5.368], [1.237, 5.369, 5.495], [7.938, 2.276, 10.371], [6.233, 7.219, 6.114], [6.572, 4.59, 6.054], [0.334, 4.105, 6.065], [0.31, 9.062, 12.415], [9.609, 6.976, 18.737], [2.547, 8.401, 22.625], [0.784, 3.467, 24.44], [4.296, 7.287, 22.912], [6.041, 5.881, 22.426], [6.317, 9.358, 19.526], [4.309, 7.089, 20.842], [7.8, 0.66, 24.377], [7.758, 8.066, 18.943], [4.292, 3.471, 24.438], [0.79, 0.658, 24.383], [4.289, 2.036, 22.914], [7.78, 1.544, 20.713], [0.796, 7.284, 22.918], [9.578, 5.608, 20.202], [7.787, 3.47, 24.436], [7.845, 4.445, 20.422], [2.79, 9.862, 18.653], [0.697, 7.036, 20.793], [0.852, 1.891, 20.742], [9.538, 4.62, 24.013], [4.16, 7.181, 12.355], [5.951, 5.373, 20.201], [2.534, 0.624, 22.428], [0.662, 8.342, 18.991], [1.014, 3.326, 16.796], [9.683, 0.552, 20.331], [2.537, 4.619, 24.014], [4.343, 8.452, 19.292], [6.039, 3.152, 22.618], [0.699, 3.014, 18.759], [4.288, 5.911, 24.38], [0.785, 2.034, 22.911], [4.302, 8.719, 24.44], [6.043, 3.789, 16.521], [1.025, 4.58, 20.016], [6.04, 4.621, 24.008], [7.795, 8.72, 24.438], [6.046, 8.404, 22.617], [7.096, 9.035, 15.281], [0.906, 9.852, 20.35], [9.538, 5.88, 22.433], [2.595, 5.84, 20.367], [9.126, 9.428, 19.374], [9.548, 9.872, 24.009], [9.549, 8.402, 22.625], [6.328, 1.409, 18.453], [9.658, 1.731, 18.746], [4.629, 8.69, 17.27], [0.8, 8.717, 24.446], [7.834, 7.012, 20.673], [5.891, 0.658, 20.334], [2.592, 0.621, 20.368], [7.791, 2.036, 22.907], [6.048, 9.869, 24.008], [4.222, 4.933, 16.566], [6.874, 5.621, 16.547], [6.043, 0.627, 22.426], [7.786, 5.912, 24.385], [7.795, 7.287, 22.913], [4.292, 0.66, 24.382], [2.537, 3.148, 22.628], [9.544, 0.627, 22.422], [2.532, 5.876, 22.43], [9.559, 4.263, 18.475], [5.488, 1.699, 16.267], [5.858, 6.883, 18.814], [0.486, 9.106, 17.146], [0.79, 5.909, 24.39], [2.547, 9.87, 24.014], [4.201, 9.872, 20.684], [9.538, 3.154, 22.62], [3.527, 8.985, 15.614], [2.581, 0.396, 17.756], [9.152, 5.882, 15.941], [1.374, 9.102, 13.272], [2.522, 7.294, 18.931], [7.921, 3.098, 16.653], [2.252, 1.565, 18.461], [3.324, 5.579, 15.677], [6.163, 4.09, 18.517], [8.007, 6.359, 16.406], [5.002, 10.275, 14.942], [2.73, 0.274, 16.449], [7.916, 3.036, 18.882], [3.164, 6.922, 15.951], [1.73, 2.094, 15.279], [4.117, 4.632, 20.17], [4.659, 1.083, 15.21], [7.047, 10.422, 16.74], [9.666, 3.979, 16.118], [5.18, 6.805, 16.843], [7.698, 7.693, 16.832], [4.729, 6.032, 13.74], [1.259, 9.059, 14.645], [7.305, 8.721, 13.344], [9.08, 9.309, 15.222], [6.149, 4.413, 14.43], [6.331, 0.94, 17.161], [0.307, 0.8, 15.502], [3.695, 1.86, 14.713], [4.276, 1.838, 20.755]]}, "run_times": ["melt and quench of 2 cells with the learned potential PET-MAD, 64 runs (174 atoms): 3,039 to 5,379 s each on 4 vCPUs (AMD EPYC).", "r²SCAN relaxation, 127 runs (174 atoms): 98 to 826 s each on 16 vCPUs (AMD EPYC, Intel Xeon).", "HSE06 single point, 4 runs (174 atoms): 584 to 919 s each on 16 vCPUs (AMD EPYC, Intel Xeon)."]}